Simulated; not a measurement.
{"formula": "TaGa2Al", "space_group": "I4/mmm", "property": "orbital make-up of the electronic states", "method": {"name": "r²SCAN, with Löwdin's projections of the states", "program": "our DFT code", "known_error": "In our tests on 61 crystals, our DFT code and VASP agreed within 0.05 eV on a centre and 1 point on a share nine times in ten, but another choice of orbitals often changes a share by 10 to 60% of itself, and typically moves a centre by 0.1 eV, or by 0.3 for an early metal's d and 0.7 for a metal's p."}, "notes": ["Our DFT code projects the states on free atoms' orbitals, made orthogonal by Löwdin's method, and our own script averages over energy, so counts and shares are approximate.", "A shell's centre is the mean energy of the middle 80% of its filled states, over all its element's atoms, and its marks are the means around their 10% and 90% points. Its count includes its share of the bonds, so a formally empty shell has one too.", "Energies are from the Fermi level, and states are counted down to −17 eV. A shell may have gaps between its marks, so its centre is a mean and needn't be a level. Weight in a distant band can pull a mark far out, and the centre too.", "Densities of states are of both spins, and are converged to about 5%, except beside narrow peaks and in dips. Those at the Fermi level are averaged over about 0.1 eV, so beside a steep edge they take in its tail.", "The rest of the states lies in shells that aren't named, such as most elements' outer s, or in no orbital, as between the atoms. Most metals' empty p shells aren't projected on, so their neighbours' counts and shares take in part of that weight.", "These states are calculated without spin–orbit coupling, which would split Ta 5d."], "structure": {"cell": {"a": 3.808, "c": 8.53}, "sites": [["Ta", "2a", 0, 0, 0], ["Ga", "4d", 0, 0.5, 0.25], ["Al", "2b", 0, 0, 0.5]], "relaxed_in": "r²SCAN", "starting_structure": "a calculated one from the Open Quantum Materials Database"}, "values": {"filled_shells": {"Ta 5d": {"electrons_per_atom": 4.5, "centre_eV": -2.78, "lower_mark_eV": -6.5, "upper_mark_eV": -0.7}, "Ga 4s": {"electrons_per_atom": 0.9, "centre_eV": -7.66, "lower_mark_eV": -11.3, "upper_mark_eV": -3.7}, "Ga 4p": {"electrons_per_atom": 2.2, "centre_eV": -4.61, "lower_mark_eV": -9.5, "upper_mark_eV": -1.7}, "Al 3p": {"electrons_per_atom": 1.8, "centre_eV": -5.15, "lower_mark_eV": -10.1, "upper_mark_eV": -2.1}}, "states_at_the_fermi_level_per_eV_per_atom": 0.15, "mean_states_per_eV_per_atom_in_ranges_from_the_fermi_level": {"−1.5 to 0 eV": 0.26, "−0.3 to 0 eV": 0.16, "0 to 0.3 eV": 0.14, "0 to 1.5 eV": 0.43}, "shares_at_the_fermi_level_percent": {"Ta 5d": 75, "Ga 4p": 13, "Ga 4s": 4, "Al 3p": 3, "the rest": 5}, "states_at_the_fermi_level_per_eV_per_atom_of_its_element": {"Ta 5d": 0.46, "Ga 4s": 0.013, "Ga 4p": 0.041, "Al 3p": 0.017}}, "ground_state": {"method": "r²SCAN", "program": "our DFT code", "energy_above_hull_meV_per_atom": 66, "magnetic_order": "none"}, "notes_on_the_results": {"notes": ["Within 1.5 eV of the Fermi level the density of states, per eV and atom and averaged over about 0.1 eV, is highest (0.71) at +0.85 eV. Within 1.5 eV of the Fermi level it is lowest (0.13) at −0.05 eV.", "The remaining notes are on the crystal's structure and ground state.", "The crystal lies 66 meV per atom above another structure of this formula, one from Alexandria in space group I-4m2."]}, "run_times": {"this_property": ["Our DFT code, r²SCAN single point with density of states (4 atoms, 10×10×10 k-mesh, 19×19×19 k-mesh for the density of states): 25 s on 4 vCPUs (Intel Xeon)."]}}